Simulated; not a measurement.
{"formula": "CaSnSiO5", "space_group": "C2/c", "property": "relaxed structure and ground state", "method": {"name": "r²SCAN", "program": "dft", "spin_orbit_shift_from": {"band gap": "r²SCAN+SOC", "formation energy": "r²SCAN+SOC"}, "in_general": "The crystal is relaxed with density functional theory in a plane-wave PAW code, using r²SCAN, a meta-GGA functional, with spin. DFT starts from a learned potential's guess (PET-MAD or PET-OMat) where that lies near the starting structure, and from the starting structure too where the guess goes far. A few collinear magnetic orders are tried wherever a moment survives, and the relaxation keeps the starting symmetry unless such an order lowers it. All this is at 0 K, for perfectly ordered crystals, without zero-point energy, spin–orbit coupling, a Hubbard U or long-range dispersion forces."}, "values": {"volume_Å3_per_atom": 12.25, "density_g_per_cm3": 4.52, "formation_energy_eV_per_atom": -2.752, "cohesive_energy_eV_per_atom": 5.78, "band_gap_eV": 4.25, "least_direct_gap_eV": 4.32, "formation_energy_with_spin_orbit_eV_per_atom": -2.749, "band_gap_with_spin_orbit_eV": 4.26, "magnetic_order": "none"}, "structure": {"cell": {"a": 6.696, "b": 8.902, "c": 7.172, "beta": 113.5}, "sites": [["Ca", "4e", 0, 0.3369, 0.25], ["Sn", "4a", 0, 0, 0], ["Si", "4e", 0, 0.6813, 0.25], ["O", "4e", 0, 0.0876, 0.25], ["O", "8f", 0.1093, 0.2131, 0.628], ["O", "8f", 0.1752, 0.4334, 0.9123]], "relaxed_in": "r²SCAN", "starting_structure": "a measured one from the Crystallography Open Database", "before_relaxation": {"space_group": "C2/c", "cell": {"a": 6.668, "b": 8.89, "c": 7.152, "beta": 113.36}, "sites": [["Ca", "4e", 0, 0.3372, 0.25], ["Sn", "4a", 0, 0, 0], ["Si", "4e", 0, 0.6815, 0.25], ["O", "4e", 0, 0.087, 0.25], ["O", "8f", 0.112, 0.2116, 0.63], ["O", "8f", 0.176, 0.4321, 0.9147]]}}, "measured": ["Measured at an unlisted temperature: a = 6.668 Å, b = 8.890 Å, c = 7.152 Å and β = 113.36° (Rath et al., American Mineralogist 88, 293, 2003; COD 9002892). The relaxed volume is 0.7% larger. In the measured cell, the relaxed fractional coordinates put every atom within 0.03 Å of its measured place."], "notes_on_the_results": {"notes": ["Relaxed CaSnSiO₅: space group C2/c, 16 atoms in the primitive cell, 12.25 Å³ per atom, 4.52 g/cm³", "Neighbours: Ca has 9 O (5 at 2.22 to 2.45, 2 at 2.74 and 2 at 3.20 Å) and 1 Si at 3.07 Å [2 more O at 3.73 Å]. Sn has 6 O (2 at 1.96, 2 at 2.09 and 2 at 2.11 Å) [SnO₆ octahedron, angles 85 to 95°]. Si has 4 O at 1.64 Å [SiO₄ tetrahedron, angles 103 to 113°]. O1 has 2 Sn at 1.96 Å (133° apart) and 1 Ca at 2.22 Å. O2 has 1 Si at 1.64 Å, 1 Sn at 2.11 Å (Si–O–Sn 127°) and 2 Ca at 2.45 and 2.74 Å. O3 has 1 Si at 1.64 Å, 1 Sn at 2.09 Å (Si–O–Sn 139°) and 2 Ca at 2.41 and 3.20 Å. The shortest Sn–Si distance is 3.36 Å, Ca–Sn 3.43 Å, Sn–Sn 3.59 Å and Si–Si 4.00 Å.", "Formation energy: −2.752 eV per atom, from fcc Ca (space group Fm-3m), grey Sn (space group Fd-3m), Si (space group Fd-3m) and O₂ molecules.", "Magnetism: no moments survive from a start with parallel spins.", "Band gap (r²SCAN): 4.25 eV, indirect, from the zone-boundary point k = (0.5, 0.5, 0) to Γ. The least direct gap is 4.32 eV, at Γ. Here k is in the reciprocal axes of the conventional cell.", "Band gap in r²SCAN, with spin–orbit coupling: 4.26 eV, against 4.25 eV without it. With it the least direct gap is 4.32 eV.", "In r²SCAN the coupling raises the formation energy by 0.003 eV per atom, to −2.749."]}, "run_times": {"this_calculation": ["r²SCAN single point, 2 runs (16 atoms): 6 s (36 k-points) and 13 s (48 k-points, spin-polarised) on 4 vCPUs (AMD EPYC).", "r²SCAN single point (16 atoms, 245 k-points): 12 s on 16 vCPUs (AMD EPYC).", "r²SCAN relaxation (16 atoms, 48 k-points, 5 steps): 9 s on 16 vCPUs (AMD EPYC).", "r²SCAN single point with band energies (16 atoms, 48 k-points, bands at 108 k-points): 8 s on 16 vCPUs (AMD EPYC).", "r²SCAN single point with band energies (16 atoms, 48 k-points, bands at 13 k-points): 9 s on 4 vCPUs (AMD EPYC).", "r²SCAN+SOC single point with band energies (16 atoms, 36 k-points, bands at 11 k-points): 9 s on 16 vCPUs (AMD EPYC).", "Together these used 12 vCPU-minutes."]}}